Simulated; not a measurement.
{"what": "Decomposition of SiCl2 in the gas", "formula": "SiCl2", "about": "The first step by which one uncharged molecule falls into two, in the gas, which competes with atomic layer deposition. Routes of several steps, chains of radicals, reactions between molecules and those on surfaces weren't searched, and any of them can be far faster. The molecule is a precursor, a co-reactant or a possible by-product of a cycle that deposits a conductor, and may never have been made. Formulas show which atoms are joined, and no multiple bonds.", "method": {"program": "The DFT code, in Gaussian basis sets, with all electrons and scalar relativity (X2C), but for the values that are marked as in plane waves.", "search": "The learned potential OrbMol-v2 searched each species' shapes, conformers and spins. It also ranked the breaking of every bond outside a ring, and the usual eliminations, in which an atom or group moves through a ring of up to six to another that then leaves. It sought the saddles of up to six with low products. DFT followed the loss of each ligand from a metal, and what the potential found likeliest of the rest. Retro-ene steps, those that break two bonds of a ring, and most within one alkyl group weren't searched.", "structures": "The lowest few forms of each low spin, and the saddles, were relaxed in PBE0-D3(BJ), which also gave the harmonic vibrations. That used x2c-TZVPPall on C and H, and the energies' basis on other atoms.", "energies": "Single points on those structures, each with a search for lower electronic states, in x2c-TZVPPall (quadruple zeta from K on) with added diffuse functions, and with no counterpoise correction. Open shells are unrestricted, and so is a singlet where that lowers it. Each species has the spin that is lowest in ωB97M-V, which is the main method, and a saddle has the molecule's. ωB97M(2) is a double hybrid, which can fail badly for a partly filled d shell.", "CCSD(T)": "On restricted Hartree–Fock orbitals, in x2c-TZVPPall, plus MP2's change on going to x2c-QZVPPall with added diffuse functions. Hf to Hg instead have cc-pwCVTZ-PP and cc-pwCVQZ-PP, with core potentials. The valence is correlated, with any shells just under it. It isn't extrapolated to a complete basis.", "plane_waves": "Four functionals that are used on metals' surfaces are shown for comparison, and enter no rate. They are PAW single points on the same structures and spins, with 10 Å or more between periodic images, and cutoffs centred on 510 or 570 eV. RPBE has no dispersion, and optB88-vdW is close kin to rev-vdW-DF2, so their agreement shows little.", "thermal_terms": "An ideal gas of rigid rotors with unscaled harmonic vibrations, in one conformer. The entropy of modes under about 100 cm⁻¹ is damped by Grimme's formula. All the methods share these terms, and the spin–orbit shift.", "charges_and_bond_orders": "Intrinsic charges come from the DFT code's own form of intrinsic atomic orbitals, and bond orders are Wiberg–Mayer indices in similar orbitals.", "rates": "A channel with a saddle has transition-state theory's rate, with no tunnelling. One without is a rough ceiling, as no path was calculated: the equilibrium constant, times the rate at which its products would rejoin at every collision of hard spheres 5 Å across. That ceiling and kT/h cap every channel. A barrier to rejoining, a change of spin or the need to line up can make the real rate lower by powers of ten. Each is then slowed to 100 Pa of N2 by Lindemann and Hinshelwood's formula, with strong collisions and harmonic states. They're forward rates alone, and an error of 10 kJ/mol changes one 8-fold at 300 °C. The shared entropies' error can be tenfold too, and isn't in the spread."}, "check_against_measurements": "On 36 measured main-group bond enthalpies (nearly all to H, halogens or alkyls, and none of them to Ga or In), ωB97M-V is off by a mean of 10 kJ/mol (3.1%), and passes the marks that were set beforehand. Against 5 measured rates of silanes' and aluminium alkyls' eliminations at high pressure, the rates were off by a mean factor of 18.1 in ωB97M-V, 19.8 in PBE0-D3(BJ) and 86.0 in r²SCAN-D4. As free-energy barriers, in ωB97M-V, 8 differences between them of over 0.2 eV (0.68 on average) were 29% off, and 100% had the right sign. So ωB97M-V missed our pass mark (tenfold, with differences under 50% off and 85% right in sign). No transition metal's rate was checked, nor the slowing at low pressure.", "searched": {"starts_of_the_molecule": 14, "channels_ranked_by_the_learned_potential": 1, "saddles_sought": 0, "saddles_that_it_found": 0}, "channels": [{"reaction": "SiCl2 → SiCl + Cl", "how": "a covalent bond breaks", "products_less_the_molecule": {"enthalpy_at_298_K_kJ_per_mol": {"ωB97M-V": 443.6, "PBE0-D3(BJ)": 430.3, "r²SCAN-D4": 433.2, "ωB97M(2)": 436.3, "CCSD(T)": 425.9}, "agreement": "They agree on its sign, and span 18 kJ/mol, or 4% of ωB97M-V's.", "the_same_in_plane_waves": {"rev-vdW-DF2": 435.2, "r²SCAN+rVV10": 434.2, "optB88-vdW": 429.5, "RPBE": 412.0}, "spin–orbit_shift_within_those_kJ_per_mol (only degenerate radicals' and atoms' first-order lowering)": -4.9, "PBE0-D3(BJ)_entropy_at_298_K_and_1_bar_J_per_mol_K": 121}, "ceiling_on_the_forward_rate_at_300_°C": {"log10_per_s_in_100_Pa_of_N2": {"ωB97M-V": -30.2, "PBE0-D3(BJ)": -29.0, "r²SCAN-D4": -29.2, "ωB97M(2)": -29.5, "CCSD(T)": -28.6}, "in_ωB97M-V": {"at_high_pressure": {"log10_per_s": -24.2, "Arrhenius_energy_kJ_per_mol": 443, "log10_of_the_prefactor_per_s": 16.1}, "log10_of_the_share_of_10_Pa_of_this_reactant_that_this_step_alone_would_split_at_equilibrium": -15.0}}}], "these_channels_together": {"conditions": "10 Pa of the vapour in 100 Pa of N2. In ωB97M-V at 300 °C the fastest is SiCl2 → SiCl + Cl, which has only a ceiling. It's for single molecules, with no oligomer counted.", "fastest_of_them_at_300_°C": "the same in every method", "log10_of_the_ceiling_on_the_forward_rate_per_s": {"100 °C": {"ωB97M-V": -51.5, "PBE0-D3(BJ)": -49.6, "r²SCAN-D4": -50.0, "ωB97M(2)": -50.5, "CCSD(T)": -49.0}, "200 °C": {"ωB97M-V": -38.6, "PBE0-D3(BJ)": -37.1, "r²SCAN-D4": -37.4, "ωB97M(2)": -37.8, "CCSD(T)": -36.6}, "300 °C": {"ωB97M-V": -30.2, "PBE0-D3(BJ)": -29.0, "r²SCAN-D4": -29.2, "ωB97M(2)": -29.5, "CCSD(T)": -28.6}, "400 °C": {"ωB97M-V": -24.3, "PBE0-D3(BJ)": -23.3, "r²SCAN-D4": -23.5, "ωB97M(2)": -23.8, "CCSD(T)": -23.0}}, "spread_across_methods_in_powers_of_ten": {"100 °C": 2.4, "200 °C": 1.9, "300 °C": 1.6, "400 °C": 1.3}, "°C_at_which_the_ceiling_on_the_forward_rate_reaches_0.01_per_s": {"ωB97M-V": "over 800", "PBE0-D3(BJ)": "over 800", "r²SCAN-D4": "over 800", "ωB97M(2)": "over 800", "CCSD(T)": "over 800"}, "°C_at_which_SiCl2 → SiCl + Cl_alone_would_split_1%_of_10_Pa_of_its_reactant_at_equilibrium": {"ωB97M-V": "over 800", "PBE0-D3(BJ)": "over 800", "r²SCAN-D4": "over 800", "ωB97M(2)": "over 800", "CCSD(T)": "over 800"}}, "species": [{"species": "SiCl2", "spin_in_ωB97M-V": "singlet", "in_PBE0-D3(BJ)": {"bond_lengths_Å": {"Si–Cl": [2.08]}, "dipole_moment_D": 0.9, "highest_filled_level_eV": -7.79, "orbital_gap_eV": 4.89, "zero_point_energy_kJ_per_mol": 7.3, "entropy_at_298_K_J_per_mol_K": 282, "atoms_Å": "Cl 0.000 0.000 0.000; Si 1.859 0.891 -0.262; Cl 1.871 1.216 -2.315"}}, {"species": "Cl", "spin_in_ωB97M-V": "doublet"}, {"species": "SiCl", "spin_in_ωB97M-V": "doublet", "in_PBE0-D3(BJ)": {"bond_lengths_Å": {"Si–Cl": [2.07]}, "atoms_Å": "Si 0.000 0.000 0.000; Cl 1.371 1.534 -0.215"}}], "relaxed_again_in_plane_waves": {"method": "From the same search, relaxed in rev-vdW-DF2 with the spin held, and with vibrations by finite differences. Its entropy is harmonic, at 1 bar, with softer modes raised to 50 cm⁻¹.", "species": [{"species": "SiCl2", "in_rev-vdW-DF2": {"spin": "singlet", "entropy_at_298_K_J_per_mol_K": 283, "wavenumbers_cm⁻¹_(imaginary_as_negative)": "184 480 487"}}]}, "run_times": ["search over shapes, conformers and spins, with the learned potential OrbMol-v2, 2 runs (2 to 3 atoms): 7 to 9 s each on 4 vCPUs (AMD EPYC, Intel Xeon).", "rev-vdW-DF2 relaxations and vibrations in plane waves, in the DFT code (3 atoms): 244 s on 8 vCPUs (AMD EPYC).", "single points in four functionals in plane waves, in the DFT code, 4 runs (1 to 3 atoms): 73 to 276 s each on 8 vCPUs (AMD EPYC).", "PBE0-D3(BJ) relaxations and vibrations, in the DFT code, 3 runs (1 to 3 atoms): 5 to 28 s each on 4 vCPUs (AMD EPYC).", "single points in four functionals, with PBE0's charges and bond orders, in the DFT code, 3 runs (1 to 3 atoms): 4 to 13 s each on 4 vCPUs (AMD EPYC).", "survey of the ways to fall apart, with the learned potential OrbMol-v2 (3 atoms): 29 s on 4 vCPUs (Intel Xeon).", "CCSD(T) in a triple-zeta basis, and MP2 in a quadruple-zeta one, in the DFT code, 3 runs (1 to 3 atoms): 3 to 12 s each on 4 vCPUs (AMD EPYC)."]}